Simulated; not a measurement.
{"formula": "NiPd2Se4", "space_group": "C2/m", "property": "relaxed structure and formation energy", "method": {"name": "r²SCAN", "program": "dft", "known_error": "On compounds other than oxides and halides in our tests, it missed measured formation enthalpies by 0.06 eV per atom and volumes by 1.6% on average. Its competing phases and elements may have used any of our builds. Put on one zero, their energies agreed within 0.13 meV per atom in nine of ten, but about one magnetic run in fifty ended in another state."}, "notes": ["A learned potential took the relaxation's first steps, and DFT finished it. No distortion of lower symmetry was looked for, except any that an order of spins or orbitals brings, so the crystal may be unstable against one.", "The hull is built from a list of measured and predicted phases of these elements, in the same method. Most of those were relaxed by a learned potential and then loosely by DFT, which in a few left the potential's cell as it was.", "In our tests the cohesive energies of 22 transition metals missed by 0.4 eV per atom on average, and a compound carries its elements' errors in proportion.", "The states at the Fermi level are averaged over about 0.1 eV.", "A label such as Se1 counts that element's sites, in the structure's order.", "The formation energy is relative to ferromagnetic fcc Ni, fcc Pd (ferromagnetic in r²SCAN, unlike the real metal; the moments lower that metal by about 10 meV per Pd atom) and trigonal Se."], "caution": "Some of these results are doubtful; see the notes after them.", "structure": {"cell": {"a": 12.374, "b": 3.776, "c": 6.389, "beta": 120.41}, "sites": [["Ni", "2a", 0, 0, 0], ["Pd", "4i", 0.2637, 0, 0.2831], ["Se", "4i", 0.1073, 0, 0.4392], ["Se", "4i", 0.3713, 0, 0.0237]], "relaxed_in": "r²SCAN", "before_relaxation": {"source": "a calculated one from the Alexandria database", "space_group": "C2/m", "cell": {"a": 12.293, "b": 3.831, "c": 6.44, "beta": 120.47}, "sites": [["Ni", "2a", 0, 0, 0], ["Pd", "4i", 0.265, 0, 0.2859], ["Se", "4i", 0.1038, 0, 0.4404], ["Se", "4i", 0.3705, 0, 0.0208]]}}, "values": {"formation_energy_eV_per_atom": -0.295, "energy_above_hull_meV_per_atom": 69, "cohesive_energy_eV_per_atom": 3.58, "band_gap_eV": 0.0, "states_at_fermi_level_per_eV_per_atom": 0.49, "unenhanced_sommerfeld_coefficient_mJ_per_K2_per_mol_of_atoms": 1.15, "density_g_per_cm3": 7.58, "volume_Å3_per_atom": 18.39, "magnetic_order": "none", "kind_of_order_is_decided_in_this_method": false, "list_of_orders": [{"order": "parallel spins (0.5 μB on Ni)", "energy_meV_per_magnetic_atom": -0.8}, {"order": "no moments", "energy_meV_per_magnetic_atom": 0}], "dimensions_of_bonding": 3, "is_polar": false, "nearest_neighbours_Å": {"Ni–Se": 2.42, "Pd–Se": 2.53}, "neighbours": {"Ni": "6 Se (2 at 2.42 and 4 at 2.52 Å) and 2 Pd at 2.82 Å [NiSe₆ octahedron, angles 83 to 97°]", "Pd": "6 Se at 2.53 to 2.62 Å and 1 Ni at 2.82 Å [PdSe₆ octahedron, angles 82 to 97°]", "Se1": "1 Ni at 2.42 Å and 3 Pd (2 at 2.53 and 1 at 2.59 Å)", "Se2": "2 Ni at 2.52 Å and 3 Pd (1 at 2.60 and 2 at 2.62 Å)"}, "shortest_distances_of_other_pairs_Å": {"Pd–Pd": 3.51, "Ni–Ni": 3.78}, "lowest_mixture_of_other_formulas": [{"formula": "PdSe", "space_group": "P4_2/m", "share_of_atoms": 0.381, "formation_energy_eV_per_atom": -0.389, "structure_is_from": "the Materials Project"}, {"formula": "Ni3Se4", "space_group": "Fd-3m", "share_of_atoms": 0.333, "formation_energy_eV_per_atom": -0.368, "structure_is_from": "the Materials Project"}, {"formula": "PdSe2", "space_group": "Pbca", "share_of_atoms": 0.286, "formation_energy_eV_per_atom": -0.325, "structure_is_from": "the Materials Project"}], "energy_above_that_mixture_meV_per_atom": 69}, "notes_on_the_results": {"notes": ["Through its 6 Se, Ni shares faces with 2 Pd, edges with 2 Ni, and corners with 12 Pd. Through its 6 Se, Pd shares a face with 1 Ni, edges with 6 Pd, and corners with 6 Ni.", "Another structure of this formula, one from Alexandria in space group Imma, lies 42 meV per atom below the crystal. That structure has a formation energy of −0.337 eV per atom and 19.8 Å³ per atom, and is listed with 14 atoms in its primitive cell. On its own mesh of k-points, that structure's gap is zero in r²SCAN (a full calculation may find another magnetic order, and a gap that differs by about 1 eV).", "The magnetic order is undecided, since the lowest states are too close to rank with confidence. One of them has a net moment of 0.4 μB per formula unit, and the values are for another.", "This is the lowest state found from eight collinear starts. The list's distances and energies, per Ni, are from rougher runs with fewer k-points, on the structure relaxed from parallel spins. With the two compared states relaxed and with the full k-points, the lowest of them loses its moments."]}, "run_times": {"relaxation_and_ground_state": ["The learned potential PET-OMat, first guess at the structure, which DFT may not use (7 atoms): 10 s on 4 vCPUs (AMD EPYC).", "r²SCAN single point, 8 runs (7 atoms): from 10 s (240 k-points, light settings) to 35 s (240 k-points, spin-polarised, light settings) on 4 vCPUs, summing to 2.9 min.", "r²SCAN single point, 9 runs: from 10 s (7 atoms, 768 k-points) to 36 s (14 atoms, 384 k-points, spin-polarised) on 16 vCPUs (AMD EPYC), summing to 3.7 min.", "r²SCAN relaxation, 4 runs (7 atoms, 288 k-points, spin-polarised): from 13 s (2 steps) to 22 s (5 steps) on 16 vCPUs (AMD EPYC), summing to 68 s.", "r²SCAN single point with band energies (7 atoms, 384 k-points, bands at 464 k-points): 15 s on 16 vCPUs (AMD EPYC).", "Together these used 93 vCPU-minutes."]}}